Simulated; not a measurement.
{"material": "amorphous Si₀.₇Sr₀.₃O₁.₇ on GaN", "family": "amorphous insulators on GaN and silicon carbide", "design": {"channel": "GaN", "host": "Si", "guest": "Sr", "share": 0.3, "nitrogen": 0}, "what": "one periodic stack of amorphous Si₀.₇Sr₀.₃O₁.₇ and GaN(0001), with two interfaces", "formula": "Ga120Sr13H18N120O82Si30", "method": "Quenched from the melt with the learned potential PET-MAD, and partly relaxed in r²SCAN with the channel's inner planes held. The barriers use this stack's line-up, HSE06 edges for the channel, and dielectric-dependent PBE0 edges for the vibrating glass. The channel is two mirrored halves, whose backs are capped with hydrogen and face each other across a gap.", "check_against_measurements": {"summary": "Barriers for holes were compared with 18 photoemission values from three groups, mostly of simple oxides on GaN. A change of insulator within one group's values was 0.63 eV off, against 1.03 eV for predicting no change, but among the metal oxides alone it was hardly better than predicting no change. Barriers for electrons failed the same check (1.6 eV off, no better than no change), and oxynitrides, the interface's own dipole and the other properties are unchecked.", "properties": {"barrier for holes": {"bar": "missed, with an error in a change of 0.63 eV, where 0.5 was allowed and predicting no change gives 1.03", "least_change_taken_as_resolved": "0.65 eV"}}, "failed": {"barrier for electrons": "an error in a change of 1.63 eV, against a bar of 0.50 and 1.60 for predicting no change"}}, "known_limit": "Against 12 measured cases on GaN and SiC, ten of this method's conduction edges were within about 0.8 eV, as often high as low. MgO's was about 3 eV too low, and that of an oxide of Al and Ti 1.5 eV too high. So a change in the barrier for electrons between insulators was no better than predicting none.", "caveats": ["By our own rule, a cell is partly crystallised if its cations' strongest Bragg peak is over half a perfect crystal's. Glassy ones have 0.15 to 0.4 of it, and some lie between.", "The hybrid's gaps of these glasses can miss those of real films by about 2 eV either way. Silica's is 9.9 eV against a measured 8.9 (Afanas'ev and Stesmans, 2000), and MgO's barriers on GaN are 2.3 eV for holes and 0.1 for electrons, against a measured 1.2 and 2.8 (Supardan and colleagues, 2019)."], "against_photoemission": "This very pair wasn't compared. In the check's SiO₂ on GaN, the barrier for holes is within 0.1 eV of the median of 2 series of measurements (whose values span 1.2 eV). This design may miss by another amount.", "quench_ps": 13.8, "partly_crystallised": false, "strongest_bragg_peak_of_the_cations": 0.184, "barriers_ev": {"electrons": 3.217, "holes": 1.553}, "r2scan_gap_at_one_k_point_ev": 1.769, "largest_force_left_ev_angstrom": 0.113, "structure_from_learned_potential": {"lattice_angstrom": [[9.567, 5.524, 0.0], [-9.567, 5.524, 0.0], [0.0, 0.0, 48.366]], "sites_fractional": [["Ga", 0.9911, 0.4939, 0.5779], ["Ga", 0.1644, 0.8345, 0.5808], ["Ga", 0.9994, 0.9988, 0.5799], ["Ga", 0.1576, 0.333, 0.5818], ["Ga", 0.3263, 0.664, 0.5737], ["Ga", 0.3303, 0.1618, 0.5802], ["Ga", 0.5002, 0.5039, 0.5737], ["Ga", 0.6614, 0.8456, 0.584], ["Ga", 0.5206, 0.01, 0.582], ["Ga", 0.6565, 0.322, 0.5789], ["Ga", 0.8295, 0.6639, 0.5795], ["Ga", 0.8213, 0.1583, 0.5837], ["N", 0.1607, 0.6666, 0.5669], ["N", 0.3387, 0.9982, 0.5686], ["N", 0.1679, 0.1698, 0.568], ["N", 0.3292, 0.4973, 0.5671], ["N", 0.4914, 0.8272, 0.5663], ["N", 0.4936, 0.3328, 0.5673], ["N", 0.6653, 0.6706, 0.5665], ["N", 0.8359, 0.9991, 0.5677], ["N", 0.6724, 0.1722, 0.5642], ["N", 0.8229, 0.4942, 0.5668], ["N", 0.9972, 0.8305, 0.5666], ["N", 0.9948, 0.3291, 0.566], ["Ga", 0.1646, 0.6671, 0.5257], ["Ga", 0.3353, 0.9994, 0.5274], ["Ga", 0.1664, 0.1672, 0.527], ["Ga", 0.3311, 0.4981, 0.5252], ["Ga", 0.5015, 0.8346, 0.5262], ["Ga", 0.4995, 0.3317, 0.5257], ["Ga", 0.6686, 0.6699, 0.5262], ["Ga", 0.8335, 0.0008, 0.5275], ["Ga", 0.6687, 0.167, 0.5256], ["Ga", 0.8315, 0.4988, 0.5263], ["Ga", 0.9995, 0.8335, 0.5264], ["Ga", 0.998, 0.331, 0.5267], ["N", 0.0, 0.5, 0.5132], ["N", 0.1667, 0.8333, 0.5132], ["N", 0.0, 0.0, 0.5132], ["N", 0.1667, 0.3333, 0.5132], ["N", 0.3333, 0.6667, 0.5132], ["N", 0.3333, 0.1667, 0.5132], ["N", 0.5, 0.5, 0.5132], ["N", 0.6667, 0.8333, 0.5132], ["N", 0.5, 0.0, 0.5132], ["N", 0.6667, 0.3333, 0.5132], ["N", 0.8333, 0.6667, 0.5132], ["N", 0.8333, 0.1667, 0.5132], ["Ga", 0.0, 0.5, 0.4727], ["Ga", 0.1667, 0.8333, 0.4727], ["Ga", 0.0, 0.0, 0.4727], ["Ga", 0.1667, 0.3333, 0.4727], ["Ga", 0.3333, 0.6667, 0.4727], ["Ga", 0.3333, 0.1667, 0.4727], ["Ga", 0.5, 0.5, 0.4727], ["Ga", 0.6667, 0.8333, 0.4727], ["Ga", 0.5, 0.0, 0.4727], ["Ga", 0.6667, 0.3333, 0.4727], ["Ga", 0.8333, 0.6667, 0.4727], ["Ga", 0.8333, 0.1667, 0.4727], ["N", 0.1667, 0.6667, 0.4595], ["N", 0.3333, 1.0, 0.4595], ["N", 0.1667, 0.1667, 0.4595], ["N", 0.3333, 0.5, 0.4595], ["N", 0.5, 0.8333, 0.4595], ["N", 0.5, 0.3333, 0.4595], ["N", 0.6667, 0.6667, 0.4595], ["N", 0.8333, 1.0, 0.4595], ["N", 0.6667, 0.1667, 0.4595], ["N", 0.8333, 0.5, 0.4595], ["N", 0.0, 0.8333, 0.4595], ["N", 1.0, 0.3333, 0.4595], ["Ga", 0.1667, 0.6667, 0.419], ["Ga", 0.3333, 1.0, 0.419], ["Ga", 0.1667, 0.1667, 0.419], ["Ga", 0.3333, 0.5, 0.419], ["Ga", 0.5, 0.8333, 0.419], ["Ga", 0.5, 0.3333, 0.419], ["Ga", 0.6667, 0.6667, 0.419], ["Ga", 0.8333, 1.0, 0.419], ["Ga", 0.6667, 0.1667, 0.419], ["Ga", 0.8333, 0.5, 0.419], ["Ga", 0.0, 0.8333, 0.419], ["Ga", 1.0, 0.3333, 0.419], ["N", 0.0, 0.5, 0.4058], ["N", 0.1667, 0.8333, 0.4058], ["N", 0.0, 0.0, 0.4058], ["N", 0.1667, 0.3333, 0.4058], ["N", 0.3333, 0.6667, 0.4058], ["N", 0.3333, 0.1667, 0.4058], ["N", 0.5, 0.5, 0.4058], ["N", 0.6667, 0.8333, 0.4058], ["N", 0.5, 0.0, 0.4058], ["N", 0.6667, 0.3333, 0.4058], ["N", 0.8333, 0.6667, 0.4058], ["N", 0.8333, 0.1667, 0.4058], ["Ga", 0.0, 0.5, 0.3653], ["Ga", 0.1667, 0.8333, 0.3653], ["Ga", 0.0, 0.0, 0.3653], ["Ga", 0.1667, 0.3333, 0.3653], ["Ga", 0.3333, 0.6667, 0.3653], ["Ga", 0.3333, 0.1667, 0.3653], ["Ga", 0.5, 0.5, 0.3653], ["Ga", 0.6667, 0.8333, 0.3653], ["Ga", 0.5, 0.0, 0.3653], ["Ga", 0.6667, 0.3333, 0.3653], ["Ga", 0.8333, 0.6667, 0.3653], ["Ga", 0.8333, 0.1667, 0.3653], ["N", 0.1667, 0.6667, 0.3521], ["N", 0.3333, 1.0, 0.3521], ["N", 0.1667, 0.1667, 0.3521], ["N", 0.3333, 0.5, 0.3521], ["N", 0.5, 0.8333, 0.3521], ["N", 0.5, 0.3333, 0.3521], ["N", 0.6667, 0.6667, 0.3521], ["N", 0.8333, 1.0, 0.3521], ["N", 0.6667, 0.1667, 0.3521], ["N", 0.8333, 0.5, 0.3521], ["N", 0.0, 0.8333, 0.3521], ["N", 1.0, 0.3333, 0.3521], ["H", 0.3333, 1.0, 0.331], ["H", 0.1667, 0.1667, 0.331], ["H", 0.3333, 0.5, 0.331], ["H", 0.5, 0.8333, 0.331], ["H", 0.6667, 0.6667, 0.331], ["H", 0.6667, 0.1667, 0.331], ["H", 0.8333, 0.5, 0.331], ["H", 0.0, 0.8333, 0.331], ["H", 1.0, 0.3333, 0.331], ["Ga", 0.0017, 0.5024, 0.0003], ["Ga", 0.1664, 0.8335, 0.0017], ["Ga", 0.0023, 0.9972, 0.0035], ["Ga", 0.1637, 0.3281, 0.0003], ["Ga", 0.3353, 0.6712, 0.9998], ["Ga", 0.337, 0.1682, 0.0007], ["Ga", 0.5042, 0.5031, 0.9991], ["Ga", 0.6647, 0.8305, 0.0013], ["Ga", 0.5009, 0.002, 0.0012], ["Ga", 0.6771, 0.3367, 0.9974], ["Ga", 0.8286, 0.6659, 0.0006], ["Ga", 0.8265, 0.1514, 0.9968], ["N", 0.1678, 0.666, 0.014], ["N", 0.3331, 0.0018, 0.0143], ["N", 0.1703, 0.1682, 0.015], ["N", 0.332, 0.4997, 0.0114], ["N", 0.5005, 0.8344, 0.0141], ["N", 0.5076, 0.3353, 0.0116], ["N", 0.6648, 0.6659, 0.0149], ["N", 0.8338, 0.9954, 0.014], ["N", 0.6702, 0.1682, 0.012], ["N", 0.8347, 0.5017, 0.0132], ["N", 0.9985, 0.8278, 0.0142], ["N", 0.9938, 0.3268, 0.011], ["Ga", 0.1669, 0.6663, 0.0539], ["Ga", 0.3333, 0.0006, 0.0541], ["Ga", 0.1679, 0.1674, 0.0545], ["Ga", 0.3335, 0.5002, 0.0529], ["Ga", 0.5, 0.8333, 0.054], ["Ga", 0.5019, 0.334, 0.0527], ["Ga", 0.6665, 0.6666, 0.0542], ["Ga", 0.833, 0.9999, 0.0539], ["Ga", 0.6679, 0.1677, 0.0528], ["Ga", 0.8331, 0.5, 0.0534], ["Ga", 0.9996, 0.8319, 0.0543], ["Ga", 0.9984, 0.3316, 0.0526], ["N", 0.0, 0.5, 0.0669], ["N", 0.1667, 0.8333, 0.0669], ["N", 0.0, 0.0, 0.0669], ["N", 0.1667, 0.3333, 0.0669], ["N", 0.3333, 0.6667, 0.0669], ["N", 0.3333, 0.1667, 0.0669], ["N", 0.5, 0.5, 0.0669], ["N", 0.6667, 0.8333, 0.0669], ["N", 0.5, 0.0, 0.0669], ["N", 0.6667, 0.3333, 0.0669], ["N", 0.8333, 0.6667, 0.0669], ["N", 0.8333, 0.1667, 0.0669], ["Ga", 0.0, 0.5, 0.1074], ["Ga", 0.1667, 0.8333, 0.1074], ["Ga", 0.0, 0.0, 0.1074], ["Ga", 0.1667, 0.3333, 0.1074], ["Ga", 0.3333, 0.6667, 0.1074], ["Ga", 0.3333, 0.1667, 0.1074], ["Ga", 0.5, 0.5, 0.1074], ["Ga", 0.6667, 0.8333, 0.1074], ["Ga", 0.5, 0.0, 0.1074], ["Ga", 0.6667, 0.3333, 0.1074], ["Ga", 0.8333, 0.6667, 0.1074], ["Ga", 0.8333, 0.1667, 0.1074], ["N", 0.1667, 0.6667, 0.1206], ["N", 0.3333, 1.0, 0.1206], ["N", 0.1667, 0.1667, 0.1206], ["N", 0.3333, 0.5, 0.1206], ["N", 0.5, 0.8333, 0.1206], ["N", 0.5, 0.3333, 0.1206], ["N", 0.6667, 0.6667, 0.1206], ["N", 0.8333, 1.0, 0.1206], ["N", 0.6667, 0.1667, 0.1206], ["N", 0.8333, 0.5, 0.1206], ["N", 0.0, 0.8333, 0.1206], ["N", 1.0, 0.3333, 0.1206], ["Ga", 0.1667, 0.6667, 0.1611], ["Ga", 0.3333, 1.0, 0.1611], ["Ga", 0.1667, 0.1667, 0.1611], ["Ga", 0.3333, 0.5, 0.1611], ["Ga", 0.5, 0.8333, 0.1611], ["Ga", 0.5, 0.3333, 0.1611], ["Ga", 0.6667, 0.6667, 0.1611], ["Ga", 0.8333, 1.0, 0.1611], ["Ga", 0.6667, 0.1667, 0.1611], ["Ga", 0.8333, 0.5, 0.1611], ["Ga", 0.0, 0.8333, 0.1611], ["Ga", 1.0, 0.3333, 0.1611], ["N", 0.0, 0.5, 0.1743], ["N", 0.1667, 0.8333, 0.1743], ["N", 0.0, 0.0, 0.1743], ["N", 0.1667, 0.3333, 0.1743], ["N", 0.3333, 0.6667, 0.1743], ["N", 0.3333, 0.1667, 0.1743], ["N", 0.5, 0.5, 0.1743], ["N", 0.6667, 0.8333, 0.1743], ["N", 0.5, 0.0, 0.1743], ["N", 0.6667, 0.3333, 0.1743], ["N", 0.8333, 0.6667, 0.1743], ["N", 0.8333, 0.1667, 0.1743], ["Ga", 0.0, 0.5, 0.2148], ["Ga", 0.1667, 0.8333, 0.2148], ["Ga", 0.0, 0.0, 0.2148], ["Ga", 0.1667, 0.3333, 0.2148], ["Ga", 0.3333, 0.6667, 0.2148], ["Ga", 0.3333, 0.1667, 0.2148], ["Ga", 0.5, 0.5, 0.2148], ["Ga", 0.6667, 0.8333, 0.2148], ["Ga", 0.5, 0.0, 0.2148], ["Ga", 0.6667, 0.3333, 0.2148], ["Ga", 0.8333, 0.6667, 0.2148], ["Ga", 0.8333, 0.1667, 0.2148], ["N", 0.1667, 0.6667, 0.228], ["N", 0.3333, 1.0, 0.228], ["N", 0.1667, 0.1667, 0.228], ["N", 0.3333, 0.5, 0.228], ["N", 0.5, 0.8333, 0.228], ["N", 0.5, 0.3333, 0.228], ["N", 0.6667, 0.6667, 0.228], ["N", 0.8333, 1.0, 0.228], ["N", 0.6667, 0.1667, 0.228], ["N", 0.8333, 0.5, 0.228], ["N", 0.0, 0.8333, 0.228], ["N", 1.0, 0.3333, 0.228], ["H", 0.3333, 1.0, 0.2491], ["H", 0.1667, 0.1667, 0.2491], ["H", 0.3333, 0.5, 0.2491], ["H", 0.5, 0.8333, 0.2491], ["H", 0.6667, 0.6667, 0.2491], ["H", 0.6667, 0.1667, 0.2491], ["H", 0.8333, 0.5, 0.2491], ["H", 0.0, 0.8333, 0.2491], ["H", 1.0, 0.3333, 0.2491], ["O", 0.6175, 0.2766, 0.8573], ["Sr", 0.8055, 0.0043, 0.6449], ["O", 0.3182, 0.618, 0.7262], ["O", 0.5798, 0.8808, 0.9196], ["O", 0.3213, 0.3651, 0.9054], ["Si", 0.675, 0.6825, 0.9467], ["O", 0.7081, 0.3072, 0.8081], ["Si", 0.8717, 0.4405, 0.9419], ["O", 0.1382, 0.9767, 0.6652], ["O", 0.822, 0.2578, 0.878], ["Si", 0.6915, 0.6559, 0.6334], ["O", 0.0952, 0.1678, 0.8272], ["O", 0.3234, 0.1879, 0.9624], ["O", 0.5364, 0.8806, 0.6721], ["Si", 0.4616, 0.9987, 0.7278], ["Si", 0.4326, 0.8665, 0.7843], ["Si", 0.4733, 0.9082, 0.9014], ["O", 0.0049, 0.5235, 0.9625], ["O", 0.5177, 0.3774, 0.816], ["Si", 0.1967, 0.8443, 0.8235], ["O", 0.1762, 0.7466, 0.8504], ["O", 0.5939, 0.9649, 0.793], ["Sr", 0.5638, 0.3319, 0.7644], ["Sr", 0.2138, 0.4964, 0.9299], ["O", 0.9462, 0.9136, 0.8537], ["O", 0.3022, 0.1245, 0.6208], ["Si", 0.0378, 0.6504, 0.7759], ["Sr", 0.2209, 0.4736, 0.6887], ["Si", 0.1658, 0.1527, 0.954], ["O", 0.5978, 0.7275, 0.7042], ["Sr", 0.0218, 0.6574, 0.6552], ["O", 0.0584, 0.2659, 0.893], ["Sr", 0.5267, 0.3709, 0.9268], ["O", 0.1671, 0.5894, 0.8896], ["Si", 0.8407, 0.7143, 0.7478], ["O", 0.1606, 0.3871, 0.6178], ["O", 0.6701, 0.0608, 0.8433], ["O", 0.5584, 0.2005, 0.6097], ["O", 0.0159, 0.411, 0.6621], ["O", 0.0208, 0.0094, 0.6183], ["O", 0.507, 0.2663, 0.6593], ["O", 0.5972, 0.4934, 0.69], ["O", 0.3326, 0.3439, 0.6749], ["O", 0.8887, 0.2253, 0.6197], ["O", 0.1978, 0.1442, 0.8706], ["O", 0.3156, 0.2567, 0.7558], ["Sr", 0.7044, 0.7998, 0.8804], ["Sr", 0.3343, 0.4299, 0.8185], ["Si", 0.1838, 0.2269, 0.8967], ["O", 0.3912, 0.9247, 0.7573], ["O", 0.4164, 0.7138, 0.7786], ["O", 0.25, 0.448, 0.7699], ["Sr", 0.8548, 0.0737, 0.7428], ["O", 0.1377, 0.8492, 0.6181], ["Si", 0.628, 0.8873, 0.6992], ["O", 0.0587, 0.1929, 0.7759], ["O", 0.1503, 0.2887, 0.9619], ["O", 0.9262, 0.5029, 0.7887], ["O", 0.8202, 0.6952, 0.7139], ["O", 0.6527, 0.997, 0.6047], ["O", 0.2915, 0.582, 0.8422], ["O", 0.3581, 0.9257, 0.7008], ["Si", 0.6514, 0.3843, 0.8301], ["Si", 0.1928, 0.2924, 0.7547], ["O", 0.6349, 0.6158, 0.9156], ["O", 0.7607, 0.7217, 0.6635], ["Si", 0.7333, 0.9525, 0.9382], ["O", 0.3266, 0.7036, 0.9617], ["O", 0.8063, 0.6325, 0.6173], ["O", 0.8038, 0.8556, 0.929], ["O", 0.7217, 0.3565, 0.9589], ["Si", 0.6807, 0.9604, 0.8197], ["O", 0.84, 0.0298, 0.8064], ["Sr", 0.002, 0.8156, 0.9319], ["O", 0.0439, 0.0073, 0.9668], ["Sr", 0.2618, 0.1344, 0.7068], ["O", 0.9538, 0.3019, 0.8119], ["O", 0.5358, 0.5353, 0.9621], ["O", 0.1876, 0.8414, 0.9634], ["Sr", 0.8081, 0.7483, 0.8088], ["O", 0.3341, 0.8697, 0.9194], ["O", 0.1691, 0.6386, 0.767], ["Si", 0.9859, 0.1756, 0.8058], ["O", 0.6471, 0.8127, 0.8313], ["O", 0.7191, 0.5871, 0.7652], ["O", 0.3417, 0.8769, 0.8095], ["O", 0.9191, 0.3322, 0.9274], ["O", 0.5447, 0.5061, 0.6376], ["Si", 0.661, 0.1623, 0.866], ["O", 0.9859, 0.7047, 0.7503], ["Si", 0.9018, 0.2242, 0.9033], ["Si", 0.692, 0.6613, 0.6943], ["O", 0.6416, 0.803, 0.9632], ["O", 0.4697, 0.9864, 0.9642], ["O", 0.8086, 0.6804, 0.9631], ["O", 0.193, 0.9851, 0.8312], ["O", 0.8147, 0.063, 0.9101], ["O", 0.2594, 0.7256, 0.6619], ["O", 0.7905, 0.9879, 0.6939], ["O", 0.4224, 0.802, 0.8753], ["Si", 0.4878, 0.4019, 0.6655], ["O", 0.1377, 0.1096, 0.9214], ["O", 0.8691, 0.5369, 0.9174], ["O", 0.551, 0.0692, 0.8902], ["O", 0.4922, 0.1545, 0.7278], ["O", 0.6634, 0.7699, 0.6188], ["O", 0.8108, 0.249, 0.7638], ["Si", 0.1417, 0.9857, 0.6329], ["O", 0.8655, 0.8617, 0.7586], ["O", 0.7685, 0.5392, 0.8396], ["O", 0.5866, 0.9573, 0.7247], ["O", 0.4184, 0.9992, 0.6473], ["O", 0.1226, 0.2637, 0.7246], ["O", 0.7793, 0.0735, 0.9617], ["Si", 0.454, 0.1488, 0.6358], ["Si", 0.3835, 0.8739, 0.6705], ["Si", 0.3325, 0.8506, 0.953], ["O", 0.9967, 0.5025, 0.6153], ["Si", 0.2677, 0.6728, 0.8642], ["O", 0.0681, 0.7603, 0.8017], ["Si", 0.0165, 0.3782, 0.6301], ["Si", 0.2905, 0.6048, 0.7579], ["Sr", 0.9373, 0.5256, 0.8705], ["Si", 0.0967, 0.0408, 0.8464], ["Si", 0.8498, 0.3346, 0.7914]]}, "structure_after_r2scan": {"lattice_angstrom": [[9.567, 5.524, 0.0], [-9.567, 5.524, 0.0], [0.0, 0.0, 48.366]], "sites_fractional": [["Ga", 0.9923, 0.4948, 0.5779], ["Ga", 0.1653, 0.8355, 0.5808], ["Ga", 0.0, 0.9993, 0.5801], ["Ga", 0.1585, 0.3335, 0.5818], ["Ga", 0.3274, 0.6648, 0.5737], ["Ga", 0.3314, 0.163, 0.5804], ["Ga", 0.5013, 0.505, 0.5745], ["Ga", 0.662, 0.8472, 0.5842], ["Ga", 0.5214, 0.0115, 0.5823], ["Ga", 0.6575, 0.3228, 0.5791], ["Ga", 0.8308, 0.6652, 0.5796], ["Ga", 0.8224, 0.1594, 0.5836], ["N", 0.1616, 0.6676, 0.5669], ["N", 0.3394, 0.9997, 0.5686], ["N", 0.1686, 0.17, 0.568], ["N", 0.33, 0.4977, 0.567], ["N", 0.4923, 0.8284, 0.5663], ["N", 0.4945, 0.3337, 0.5674], ["N", 0.6662, 0.6713, 0.5667], ["N", 0.8368, 0.0001, 0.5677], ["N", 0.6731, 0.1731, 0.5643], ["N", 0.8238, 0.4952, 0.5669], ["N", 0.9983, 0.8316, 0.5666], ["N", 0.9961, 0.3304, 0.566], ["Ga", 0.1646, 0.6673, 0.5258], ["Ga", 0.3354, 0.9994, 0.5275], ["Ga", 0.1664, 0.1672, 0.5271], ["Ga", 0.3314, 0.4981, 0.5254], ["Ga", 0.5016, 0.8348, 0.5263], ["Ga", 0.4996, 0.332, 0.526], ["Ga", 0.6685, 0.6698, 0.5264], ["Ga", 0.8338, 0.0009, 0.5276], ["Ga", 0.6688, 0.1671, 0.5256], ["Ga", 0.8314, 0.4989, 0.5265], ["Ga", 0.9995, 0.8336, 0.5265], ["Ga", 0.9982, 0.3311, 0.5268], ["N", 0.0, 0.5, 0.5132], ["N", 0.1667, 0.8333, 0.5132], ["N", 0.0, 0.0, 0.5132], ["N", 0.1667, 0.3333, 0.5132], ["N", 0.3333, 0.6667, 0.5132], ["N", 0.3333, 0.1667, 0.5132], ["N", 0.5, 0.5, 0.5132], ["N", 0.6667, 0.8333, 0.5132], ["N", 0.5, 0.0, 0.5132], ["N", 0.6667, 0.3333, 0.5132], ["N", 0.8333, 0.6667, 0.5132], ["N", 0.8333, 0.1667, 0.5132], ["Ga", 0.0, 0.5, 0.4727], ["Ga", 0.1667, 0.8333, 0.4727], ["Ga", 0.0, 0.0, 0.4727], ["Ga", 0.1667, 0.3333, 0.4727], ["Ga", 0.3333, 0.6667, 0.4727], ["Ga", 0.3333, 0.1667, 0.4727], ["Ga", 0.5, 0.5, 0.4727], ["Ga", 0.6667, 0.8333, 0.4727], ["Ga", 0.5, 0.0, 0.4727], ["Ga", 0.6667, 0.3333, 0.4727], ["Ga", 0.8333, 0.6667, 0.4727], ["Ga", 0.8333, 0.1667, 0.4727], ["N", 0.1667, 0.6667, 0.4595], ["N", 0.3333, 1.0, 0.4595], ["N", 0.1667, 0.1667, 0.4595], ["N", 0.3333, 0.5, 0.4595], ["N", 0.5, 0.8333, 0.4595], ["N", 0.5, 0.3333, 0.4595], ["N", 0.6667, 0.6667, 0.4595], ["N", 0.8333, 1.0, 0.4595], ["N", 0.6667, 0.1667, 0.4595], ["N", 0.8333, 0.5, 0.4595], ["N", 0.0, 0.8333, 0.4595], ["N", 1.0, 0.3333, 0.4595], ["Ga", 0.1667, 0.6667, 0.419], ["Ga", 0.3333, 1.0, 0.419], ["Ga", 0.1667, 0.1667, 0.419], ["Ga", 0.3333, 0.5, 0.419], ["Ga", 0.5, 0.8333, 0.419], ["Ga", 0.5, 0.3333, 0.419], ["Ga", 0.6667, 0.6667, 0.419], ["Ga", 0.8333, 1.0, 0.419], ["Ga", 0.6667, 0.1667, 0.419], ["Ga", 0.8333, 0.5, 0.419], ["Ga", 0.0, 0.8333, 0.419], ["Ga", 1.0, 0.3333, 0.419], ["N", 0.0, 0.5, 0.4058], ["N", 0.1667, 0.8333, 0.4058], ["N", 0.0, 0.0, 0.4058], ["N", 0.1667, 0.3333, 0.4058], ["N", 0.3333, 0.6667, 0.4058], ["N", 0.3333, 0.1667, 0.4058], ["N", 0.5, 0.5, 0.4058], ["N", 0.6667, 0.8333, 0.4058], ["N", 0.5, 0.0, 0.4058], ["N", 0.6667, 0.3333, 0.4058], ["N", 0.8333, 0.6667, 0.4058], ["N", 0.8333, 0.1667, 0.4058], ["Ga", 0.0, 0.5, 0.3653], ["Ga", 0.1667, 0.8333, 0.3653], ["Ga", 0.0, 0.0, 0.3653], ["Ga", 0.1667, 0.3333, 0.3653], ["Ga", 0.3333, 0.6667, 0.3653], ["Ga", 0.3333, 0.1667, 0.3653], ["Ga", 0.5, 0.5, 0.3653], ["Ga", 0.6667, 0.8333, 0.3653], ["Ga", 0.5, 0.0, 0.3653], ["Ga", 0.6667, 0.3333, 0.3653], ["Ga", 0.8333, 0.6667, 0.3653], ["Ga", 0.8333, 0.1667, 0.3653], ["N", 0.1667, 0.6667, 0.3521], ["N", 0.3333, 1.0, 0.3521], ["N", 0.1667, 0.1667, 0.3521], ["N", 0.3333, 0.5, 0.3521], ["N", 0.5, 0.8333, 0.3521], ["N", 0.5, 0.3333, 0.3521], ["N", 0.6667, 0.6667, 0.3521], ["N", 0.8333, 1.0, 0.3521], ["N", 0.6667, 0.1667, 0.3521], ["N", 0.8333, 0.5, 0.3521], ["N", 0.0, 0.8333, 0.3521], ["N", 1.0, 0.3333, 0.3521], ["H", 0.3333, 1.0, 0.331], ["H", 0.1667, 0.1667, 0.331], ["H", 0.3333, 0.5, 0.331], ["H", 0.5, 0.8333, 0.331], ["H", 0.6667, 0.6667, 0.331], ["H", 0.6667, 0.1667, 0.331], ["H", 0.8333, 0.5, 0.331], ["H", 0.0, 0.8333, 0.331], ["H", 1.0, 0.3333, 0.331], ["Ga", 0.0023, 0.5036, 0.0003], ["Ga", 0.1675, 0.8349, 0.0014], ["Ga", 0.0034, 0.9987, 0.0035], ["Ga", 0.1645, 0.3298, 0.0004], ["Ga", 0.336, 0.6728, 0.9996], ["Ga", 0.338, 0.1701, 0.0007], ["Ga", 0.5057, 0.5051, 0.999], ["Ga", 0.6654, 0.8319, 0.0015], ["Ga", 0.5013, 0.003, 0.0013], ["Ga", 0.6787, 0.3381, 0.9972], ["Ga", 0.8298, 0.6677, 0.0005], ["Ga", 0.8276, 0.1532, 0.9971], ["N", 0.1686, 0.6675, 0.0139], ["N", 0.3337, 0.0032, 0.0143], ["N", 0.1714, 0.17, 0.0151], ["N", 0.3333, 0.5016, 0.0113], ["N", 0.5012, 0.8355, 0.0141], ["N", 0.5091, 0.3372, 0.0115], ["N", 0.6662, 0.6677, 0.0149], ["N", 0.8346, 0.9967, 0.0141], ["N", 0.6709, 0.1694, 0.012], ["N", 0.8356, 0.5033, 0.0131], ["N", 0.9999, 0.8293, 0.0141], ["N", 0.9947, 0.3283, 0.0113], ["Ga", 0.1669, 0.6666, 0.0538], ["Ga", 0.3333, 0.0007, 0.054], ["Ga", 0.168, 0.1676, 0.0545], ["Ga", 0.3337, 0.5005, 0.0528], ["Ga", 0.4999, 0.8334, 0.0539], ["Ga", 0.5022, 0.3343, 0.0526], ["Ga", 0.6667, 0.6668, 0.0542], ["Ga", 0.833, 0.9999, 0.054], ["Ga", 0.6679, 0.1678, 0.0528], ["Ga", 0.8331, 0.5003, 0.0533], ["Ga", 0.9997, 0.8319, 0.0541], ["Ga", 0.9985, 0.3318, 0.0526], ["N", 0.0, 0.5, 0.0669], ["N", 0.1667, 0.8333, 0.0669], ["N", 0.0, 0.0, 0.0669], ["N", 0.1667, 0.3333, 0.0669], ["N", 0.3333, 0.6667, 0.0669], ["N", 0.3333, 0.1667, 0.0669], ["N", 0.5, 0.5, 0.0669], ["N", 0.6667, 0.8333, 0.0669], ["N", 0.5, 0.0, 0.0669], ["N", 0.6667, 0.3333, 0.0669], ["N", 0.8333, 0.6667, 0.0669], ["N", 0.8333, 0.1667, 0.0669], ["Ga", 0.0, 0.5, 0.1074], ["Ga", 0.1667, 0.8333, 0.1074], ["Ga", 0.0, 0.0, 0.1074], ["Ga", 0.1667, 0.3333, 0.1074], ["Ga", 0.3333, 0.6667, 0.1074], ["Ga", 0.3333, 0.1667, 0.1074], ["Ga", 0.5, 0.5, 0.1074], ["Ga", 0.6667, 0.8333, 0.1074], ["Ga", 0.5, 0.0, 0.1074], ["Ga", 0.6667, 0.3333, 0.1074], ["Ga", 0.8333, 0.6667, 0.1074], ["Ga", 0.8333, 0.1667, 0.1074], ["N", 0.1667, 0.6667, 0.1206], ["N", 0.3333, 1.0, 0.1206], ["N", 0.1667, 0.1667, 0.1206], ["N", 0.3333, 0.5, 0.1206], ["N", 0.5, 0.8333, 0.1206], ["N", 0.5, 0.3333, 0.1206], ["N", 0.6667, 0.6667, 0.1206], ["N", 0.8333, 1.0, 0.1206], ["N", 0.6667, 0.1667, 0.1206], ["N", 0.8333, 0.5, 0.1206], ["N", 0.0, 0.8333, 0.1206], ["N", 1.0, 0.3333, 0.1206], ["Ga", 0.1667, 0.6667, 0.1611], ["Ga", 0.3333, 1.0, 0.1611], ["Ga", 0.1667, 0.1667, 0.1611], ["Ga", 0.3333, 0.5, 0.1611], ["Ga", 0.5, 0.8333, 0.1611], ["Ga", 0.5, 0.3333, 0.1611], ["Ga", 0.6667, 0.6667, 0.1611], ["Ga", 0.8333, 1.0, 0.1611], ["Ga", 0.6667, 0.1667, 0.1611], ["Ga", 0.8333, 0.5, 0.1611], ["Ga", 0.0, 0.8333, 0.1611], ["Ga", 1.0, 0.3333, 0.1611], ["N", 0.0, 0.5, 0.1743], ["N", 0.1667, 0.8333, 0.1743], ["N", 0.0, 0.0, 0.1743], ["N", 0.1667, 0.3333, 0.1743], ["N", 0.3333, 0.6667, 0.1743], ["N", 0.3333, 0.1667, 0.1743], ["N", 0.5, 0.5, 0.1743], ["N", 0.6667, 0.8333, 0.1743], ["N", 0.5, 0.0, 0.1743], ["N", 0.6667, 0.3333, 0.1743], ["N", 0.8333, 0.6667, 0.1743], ["N", 0.8333, 0.1667, 0.1743], ["Ga", 0.0, 0.5, 0.2148], ["Ga", 0.1667, 0.8333, 0.2148], ["Ga", 0.0, 0.0, 0.2148], ["Ga", 0.1667, 0.3333, 0.2148], ["Ga", 0.3333, 0.6667, 0.2148], ["Ga", 0.3333, 0.1667, 0.2148], ["Ga", 0.5, 0.5, 0.2148], ["Ga", 0.6667, 0.8333, 0.2148], ["Ga", 0.5, 0.0, 0.2148], ["Ga", 0.6667, 0.3333, 0.2148], ["Ga", 0.8333, 0.6667, 0.2148], ["Ga", 0.8333, 0.1667, 0.2148], ["N", 0.1667, 0.6667, 0.228], ["N", 0.3333, 1.0, 0.228], ["N", 0.1667, 0.1667, 0.228], ["N", 0.3333, 0.5, 0.228], ["N", 0.5, 0.8333, 0.228], ["N", 0.5, 0.3333, 0.228], ["N", 0.6667, 0.6667, 0.228], ["N", 0.8333, 1.0, 0.228], ["N", 0.6667, 0.1667, 0.228], ["N", 0.8333, 0.5, 0.228], ["N", 0.0, 0.8333, 0.228], ["N", 1.0, 0.3333, 0.228], ["H", 0.3333, 1.0, 0.2491], ["H", 0.1667, 0.1667, 0.2491], ["H", 0.3333, 0.5, 0.2491], ["H", 0.5, 0.8333, 0.2491], ["H", 0.6667, 0.6667, 0.2491], ["H", 0.6667, 0.1667, 0.2491], ["H", 0.8333, 0.5, 0.2491], ["H", 0.0, 0.8333, 0.2491], ["H", 1.0, 0.3333, 0.2491], ["O", 0.622, 0.2686, 0.8539], ["Sr", 0.806, 0.0065, 0.6448], ["O", 0.3248, 0.6337, 0.7242], ["O", 0.5831, 0.8865, 0.9202], ["O", 0.3244, 0.3646, 0.9059], ["Si", 0.6796, 0.6887, 0.9466], ["O", 0.7054, 0.3061, 0.8046], ["Si", 0.8745, 0.4424, 0.9416], ["O", 0.1424, 0.9805, 0.6653], ["O", 0.8262, 0.258, 0.8771], ["Si", 0.6959, 0.6598, 0.6335], ["O", 0.086, 0.1619, 0.8294], ["O", 0.3248, 0.1903, 0.9626], ["O", 0.5402, 0.8839, 0.6722], ["Si", 0.471, 0.0093, 0.7271], ["Si", 0.4382, 0.8789, 0.7837], ["Si", 0.4777, 0.912, 0.9013], ["O", 0.0063, 0.5226, 0.9626], ["O", 0.5266, 0.3888, 0.8153], ["Si", 0.2012, 0.8478, 0.8238], ["O", 0.1883, 0.7601, 0.8517], ["O", 0.5984, 0.9709, 0.7934], ["Sr", 0.5627, 0.3334, 0.7642], ["Sr", 0.2189, 0.4982, 0.9293], ["O", 0.9469, 0.9106, 0.8556], ["O", 0.3033, 0.1259, 0.6209], ["Si", 0.0388, 0.6486, 0.776], ["Sr", 0.2197, 0.4742, 0.6889], ["Si", 0.1675, 0.1555, 0.9541], ["O", 0.6008, 0.7314, 0.7047], ["Sr", 0.026, 0.6573, 0.6547], ["O", 0.0626, 0.2669, 0.8926], ["Sr", 0.5322, 0.3782, 0.9266], ["O", 0.1754, 0.5899, 0.8886], ["Si", 0.8343, 0.7151, 0.7487], ["O", 0.1615, 0.387, 0.6177], ["O", 0.6797, 0.0478, 0.8445], ["O", 0.5584, 0.1994, 0.6098], ["O", 0.0162, 0.4102, 0.662], ["O", 0.0215, 0.0092, 0.6185], ["O", 0.5074, 0.2689, 0.6591], ["O", 0.5948, 0.4955, 0.6897], ["O", 0.3326, 0.3481, 0.6736], ["O", 0.8894, 0.2262, 0.6195], ["O", 0.1994, 0.1365, 0.8718], ["O", 0.3221, 0.2655, 0.7541], ["Sr", 0.7088, 0.8116, 0.8809], ["Sr", 0.4328, 0.5472, 0.8109], ["Si", 0.1875, 0.2272, 0.8965], ["O", 0.4012, 0.9414, 0.757], ["O", 0.4195, 0.7247, 0.777], ["O", 0.2609, 0.4622, 0.7682], ["Sr", 0.8701, 0.0819, 0.7415], ["O", 0.1404, 0.851, 0.6182], ["Si", 0.6323, 0.8913, 0.6993], ["O", 0.0702, 0.2028, 0.777], ["O", 0.1526, 0.2918, 0.9622], ["O", 0.9331, 0.4981, 0.7877], ["O", 0.817, 0.6921, 0.7148], ["O", 0.6528, 0.9977, 0.6049], ["O", 0.3001, 0.5982, 0.8395], ["O", 0.3634, 0.9311, 0.7008], ["Si", 0.6569, 0.3845, 0.8282], ["Si", 0.1997, 0.3018, 0.755], ["O", 0.6375, 0.6225, 0.9155], ["O", 0.7616, 0.723, 0.6639], ["Si", 0.7368, 0.9579, 0.9386], ["O", 0.3276, 0.705, 0.9615], ["O", 0.8121, 0.6381, 0.6175], ["O", 0.807, 0.8605, 0.9292], ["O", 0.7247, 0.3586, 0.9587], ["Si", 0.6865, 0.9556, 0.8185], ["O", 0.8453, 0.0255, 0.8056], ["Sr", 0.0052, 0.8208, 0.9311], ["O", 0.0459, 0.01, 0.967], ["Sr", 0.2734, 0.146, 0.7064], ["O", 0.944, 0.2934, 0.8121], ["O", 0.5406, 0.5405, 0.9621], ["O", 0.1886, 0.8424, 0.9631], ["Sr", 0.8378, 0.7614, 0.8101], ["O", 0.3378, 0.8741, 0.919], ["O", 0.1734, 0.6494, 0.7648], ["Si", 0.9898, 0.1768, 0.8064], ["O", 0.6449, 0.7999, 0.8279], ["O", 0.7108, 0.5928, 0.7667], ["O", 0.3456, 0.8855, 0.8088], ["O", 0.923, 0.3362, 0.9264], ["O", 0.549, 0.5086, 0.6368], ["Si", 0.6668, 0.1586, 0.8647], ["O", 0.9772, 0.7031, 0.7524], ["Si", 0.9064, 0.2267, 0.9027], ["Si", 0.6923, 0.6629, 0.6946], ["O", 0.6462, 0.8084, 0.9634], ["O", 0.4704, 0.9866, 0.9644], ["O", 0.8126, 0.6855, 0.963], ["O", 0.1858, 0.9829, 0.83], ["O", 0.8177, 0.0664, 0.9101], ["O", 0.2625, 0.7282, 0.6625], ["O", 0.7945, 0.9893, 0.6934], ["O", 0.4311, 0.8028, 0.8757], ["Si", 0.4884, 0.4053, 0.6647], ["O", 0.1374, 0.1121, 0.9217], ["O", 0.8719, 0.5401, 0.9173], ["O", 0.5559, 0.0712, 0.8893], ["O", 0.5026, 0.1653, 0.726], ["O", 0.6669, 0.773, 0.6189], ["O", 0.8182, 0.2467, 0.7622], ["Si", 0.1434, 0.9872, 0.633], ["O", 0.8655, 0.8656, 0.7587], ["O", 0.7795, 0.5359, 0.8384], ["O", 0.5933, 0.9646, 0.7244], ["O", 0.4204, 0.0014, 0.6477], ["O", 0.1249, 0.2722, 0.7252], ["O", 0.7841, 0.0795, 0.9619], ["Si", 0.4544, 0.1497, 0.6359], ["Si", 0.3871, 0.8766, 0.6708], ["Si", 0.3338, 0.852, 0.9527], ["O", 0.9983, 0.5027, 0.6153], ["Si", 0.2758, 0.6791, 0.8636], ["O", 0.0714, 0.7526, 0.8029], ["Si", 0.0177, 0.3782, 0.6301], ["Si", 0.2936, 0.6152, 0.7557], ["Sr", 0.9441, 0.5263, 0.8706], ["Si", 0.0961, 0.0405, 0.8472], ["Si", 0.8502, 0.3297, 0.79]]}, "definitions": "The barrier for holes is the channel's valence edge less the insulator's, and that for electrons is the insulator's conduction edge less the channel's. By our own rule, the glass's valence edge passes over one filled level for every 20 anions, which in oxides usually puts it 0.2 to 0.7 eV under the highest, and with nitrogen can put it further. Its conduction edge passes over up to as many empty levels that are spread over fewer than ten atoms.", "run_times": ["r²SCAN and HSE06 on the channel's crystal (4 atoms): 11 s on 16 vCPUs (Intel Xeon).", "melt, quench and vibrations of the glass with PET-MAD, 6 runs (108 atoms): 1,005 to 2,732 s each on 4 vCPUs (AMD EPYC, Intel Xeon).", "r²SCAN relaxation of the glass in the DFT code, 6 runs (108 atoms): 101 to 425 s each on 16 vCPUs (AMD EPYC, Intel Xeon).", "levels of the glass in the DFT code, once with HSE06 and twice with dielectric-dependent PBE0, 6 runs (108 atoms): 180 to 678 s each on 16 vCPUs (AMD EPYC, Intel Xeon).", "melt and quench of the insulator on the channel with PET-MAD, 10 runs (293 atoms): 996 to 2,122 s each on 16 vCPUs (AMD EPYC, Intel Xeon).", "r²SCAN relaxation of the stack in the DFT code, 10 runs (383 atoms): 360 to 861 s each on 16 vCPUs (AMD EPYC, Intel Xeon)."]}